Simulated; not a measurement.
{"guest": "C", "face": "RuAl(100)", "about": "C on the face and between the atoms under it. That bears on whether it gathers at the face of a growing film of RuAl, or is buried in it. The face was cut from the crystal with a = 2.99 Å, with Al outermost.", "coverage": "1 C atom in the cell, or 1.4 on each nm²", "method": "Plane-wave PAW DFT in VASP 6.6.1, with its usual datasets at 450 eV. rev-vdW-DF2 made the structures, from the proposals of the learned potential PET-MAD. RPBE, BEEF-vdW and r²SCAN+rVV10 are single points on those, with all lengths scaled to each one's own lattice. The face is an ideal one, in a small cell with no other defect, and energies are electronic unless they say otherwise. The slab is Al40Ru32, 11.8 Å thick with its lowest 24 atoms held, in a cell of 0.72 nm² by 25.5 Å. Its k-mesh is 3×3 for structures and 4×4 shifted for energies, which are extrapolated from a Gaussian smearing of 0.2 eV, and have a dipole correction. The slab's runs have no spin, and each state was tested for a magnet from one start in rev-vdW-DF2. Against rev-vdW-DF2's, lengths are +1.0% in RPBE, +0.6% in BEEF-vdW, -0.4% in r²SCAN+rVV10. A depth is measured from the surface that a ball of radius 4 Å traces as it rolls over the film's nuclei. An atom is on the face where that is negative, shallow down to 2.15 Å, and deep from there to 4.3 Å.", "search": "PET-MAD relaxed 56 starts of the atom, on the face and under it, and found 9 minima that leave the other atoms on their sites. DFT relaxed the lowest few of each zone, and also started in up to three shallow holes where PET-MAD has no minimum. A zone's state is the lowest that ended there. Any structure in which whole planes of the film had slid was set aside, even if lower, since these values are for the unfaulted film. PET-MAD then tried 16 bands between near minima, and 48 pushes of the atom. A top is the highest saddle that DFT converged on the lowest route that was found between two states, and was followed down on both sides. A route may begin at any site on the face whose depth is less than −0.8 Å, since moves along the face are taken to be easier. A lower state or route may exist, and a hop this near the face needn't have the bulk's barrier. Last, as a test, each buried state with a film atom over 0.6 Å off its clean site was shaken at random, by about 0.08 Å an atom, and relaxed again. One such shake can miss an unstable state.", "known_errors": ["Our check against measurements, mostly quoted ones, had only lone atoms in pure metals, with no halogen and only two on a lattice site. It added the interstitials' zero-point energies. For the deepest H's energy against the enthalpy of solution in the bulk, in 14 cases (H), rev-vdW-DF2 was off by a mean 0.11 eV (24% of their mean size), and by 21% in the changes between them, which met our mark. The first figure is 42% in RPBE, 52% in BEEF-vdW and 23% in r²SCAN+rVV10. For the face's state against the deepest, beside the enthalpy of segregation, in 15 cases (C, S, Si and H), rev-vdW-DF2 was off by a mean 0.29 eV (23% of their mean size), and by 56% in the changes between them, which missed our mark. The first figure is 25% in RPBE, 25% in BEEF-vdW and 30% in r²SCAN+rVV10. Those on a lattice site were off by 0.70 eV (50%) and 0.75 eV (79%), against measurements that we had marked beforehand as weak.", "For the barriers against measured ones, most of which are of diffusion in the bulk and were set beside the inner hop's, in 15 cases (C, H, N and O), rev-vdW-DF2 was off by a mean 0.24 eV (18% of their mean size), and by 34% in the changes between them, which missed our mark. The first figure is 17% in RPBE, 19% in BEEF-vdW and 19% in r²SCAN+rVV10.", "In random samples, the differences between a case's states and tops moved by a mean 0.01 eV (1% of their mean size) and at most 0.10 eV, in 174 cases, with two more k-points each way in rev-vdW-DF2. Lone atoms' formation energies then moved by a mean 0.01 eV (1% of their mean size) and at most 0.14 eV, in 171 cases. The Bader charges' grid wasn't tested.", "Our DFT code, a second code with its own datasets, differed on the energies between states and tops by a mean 0.02 eV (1% of their mean size) and at most 0.14 eV, in 122 cases, and in r²SCAN+rVV10 by a mean 0.02 eV (1% of their mean size) and at most 0.15 eV, in 122 cases. It didn't repeat the formation energies.", "On lattice sites, a larger slab moved those differences in rev-vdW-DF2 by a mean 0.11 eV (13% of their mean size) and at most 0.53 eV, in 18 cases, and the formation energies by a mean 0.09 eV (5% of their mean size) and at most 0.59 eV, in 20 cases.", "Between the atoms, a larger slab moved those differences in rev-vdW-DF2 by a mean 0.08 eV (4% of their mean size) and at most 0.37 eV, in 9 cases, and the formation energies by a mean 0.05 eV (4% of their mean size) and at most 0.20 eV, in 9 cases.", "With three times the starts, on the same potential, 1 of 119 states and 1 of 15 tops were new or over 0.05 eV lower."], "states": {"on the face": {"formation_energy_eV": {"from": "CH4 less 2 H2, in the gas", "rev-vdW-DF2": 2.44, "RPBE": 2.81, "BEEF-vdW": 2.5, "r²SCAN+rVV10": 2.69, "range": "0.37 eV, 14% of their mean size", "signs": "agree"}, "in_rev-vdW-DF2": {"depth_Å": -1.22, "height_over_the_clean_face's_outermost_atoms_Å": 0.84, "nearest_neighbours_Å": {"Al": [2.07, 2.07, 2.07, 2.07], "Ru": [2.39]}, "bader_charge_e": -2.39, "largest_move_of_a_film_atom_Å": 0.29, "strain_energy_of_the_film_without_its_guests_on_the_structures_mesh_eV": 0.8, "wavenumbers_cm-1": "405 491 493", "it_and_its_neighbours_Å": "C 0.00 0.00 0.84; Al 0.00 1.94 0.12; Al 0.00 -1.94 0.12; Al -1.94 0.00 0.12; Al 1.94 0.00 0.12; Ru 0.00 0.00 -1.55"}}, "shallow": {"formation_energy_eV": {"from": "CH4 less 2 H2, in the gas", "rev-vdW-DF2": 2.93, "RPBE": 3.41, "BEEF-vdW": 3.21, "r²SCAN+rVV10": 3.37, "range": "0.48 eV, 15% of their mean size", "signs": "agree"}, "energy_over_that_on_the_face_eV": {"rev-vdW-DF2": 0.49, "RPBE": 0.61, "BEEF-vdW": 0.71, "r²SCAN+rVV10": 0.68, "range": "0.22 eV, 35% of their mean size", "signs": "agree"}, "in_rev-vdW-DF2": {"depth_Å": 1.64, "height_over_the_clean_face's_outermost_atoms_Å": -1.09, "nearest_neighbours_Å": {"Al": [2.0, 2.04], "Ru": [2.04, 2.04, 2.04, 2.04]}, "bader_charge_e": -1.52, "largest_move_of_a_film_atom_Å": 0.96, "strain_energy_of_the_film_without_its_guests_on_the_structures_mesh_eV": 2.03, "wavenumbers_cm-1": "599 601 640", "it_and_its_neighbours_Å": "C 0.00 0.00 -1.09; Al 0.00 0.00 -3.09; Ru 2.03 0.00 -1.21; Ru 0.00 -2.03 -1.21; Ru 0.00 2.03 -1.21; Ru -2.03 0.00 -1.21; Al 0.00 0.00 0.96"}}, "deep": {"formation_energy_eV": {"from": "CH4 less 2 H2, in the gas", "rev-vdW-DF2": 2.3, "RPBE": 2.7, "BEEF-vdW": 2.52, "r²SCAN+rVV10": 2.5, "range": "0.40 eV, 16% of their mean size", "signs": "agree"}, "energy_over_that_on_the_face_eV": {"rev-vdW-DF2": -0.14, "RPBE": -0.11, "BEEF-vdW": 0.02, "r²SCAN+rVV10": -0.18, "range": "0.20 eV, 178% of their mean size", "signs": "too near zero to tell"}, "in_rev-vdW-DF2": {"depth_Å": 4.16, "height_over_the_clean_face's_outermost_atoms_Å": -4.24, "nearest_neighbours_Å": {"Al": [1.92, 1.92], "Ru": [2.04, 2.04, 2.04, 2.04]}, "bader_charge_e": -1.51, "largest_move_of_a_film_atom_Å": 0.49, "strain_energy_of_the_film_without_its_guests_on_the_structures_mesh_eV": 1.35, "wavenumbers_cm-1": "532 535 855", "it_and_its_neighbours_Å": "C 0.00 0.00 -4.24; Al 0.00 0.00 -2.32; Al 0.00 0.00 -6.16; Ru 2.04 0.00 -4.23; Ru 0.00 -2.04 -4.23; Ru 0.00 2.04 -4.23; Ru -2.04 0.00 -4.23"}}}, "barriers": {"rates": "By transition-state theory for one atom, at kT/h over the highest in free energy of the top and the two states, with no tunnelling or count of equivalent paths. Only that atom vibrates, harmonically and as in rev-vdW-DF2, with modes under 50 cm⁻¹ raised to that. At a top it has the two modes across its own motion.", "°C": [200, 300, 400], "from the face to the shallow state": {"route": "PET-MAD's route has 2 saddles, of which DFT tried the highest 1.", "inward": {"barrier_eV": {"rev-vdW-DF2": 1.55, "RPBE": 1.56, "BEEF-vdW": 1.62, "r²SCAN+rVV10": 1.81, "range": "0.26 eV, 16% of their mean size"}, "rev-vdW-DF2_zero_point_change_to_the_top_eV": -0.01, "rev-vdW-DF2_prefactor_at_300_°C_per_s": "7.2e+12", "log10_rate_constant_per_s": {"rev-vdW-DF2": [-3.5, -0.6, 1.4], "RPBE": [-3.6, -0.7, 1.3], "BEEF-vdW": [-4.2, -1.2, 0.9], "r²SCAN+rVV10": [-6.3, -2.9, -0.6], "range": [2.8, 2.3, 2.0]}}, "outward": {"barrier_eV": {"rev-vdW-DF2": 1.06, "RPBE": 0.95, "BEEF-vdW": 0.91, "r²SCAN+rVV10": 1.13, "range": "0.22 eV, 22% of their mean size"}, "rev-vdW-DF2_zero_point_change_to_the_top_eV": -0.04, "rev-vdW-DF2_prefactor_at_300_°C_per_s": "1.1e+13", "log10_rate_constant_per_s": {"rev-vdW-DF2": [2.2, 4.1, 5.5], "RPBE": [3.3, 5.0, 6.3], "BEEF-vdW": [3.8, 5.4, 6.6], "r²SCAN+rVV10": [1.4, 3.5, 4.9], "range": [2.4, 1.9, 1.7]}}, "top_in_rev-vdW-DF2": {"depth_Å": -0.15, "height_over_the_clean_face's_outermost_atoms_Å": -0.02, "nearest_neighbours_Å": {"Ru": [1.91, 2.04], "Al": [1.93, 2.22]}, "bader_charge_e": -1.3, "largest_move_of_a_film_atom_Å": 1.26, "strain_energy_of_the_film_without_its_guests_on_the_structures_mesh_eV": 2.19, "wavenumbers_cm-1": "396 752", "it_and_its_neighbours_Å": "C 0.00 0.00 -0.02; Ru 0.45 -1.36 -1.28; Al 0.54 1.58 0.95; Ru -1.53 0.73 -1.14; Al -1.69 -1.44 0.06"}, "minima_on_its_two_sides_in_rev-vdW-DF2": {"outer": {"is": "on the face", "depth_Å": -0.76, "eV_against_the_top_on_the_structures_mesh": -0.98}, "inner": {"is": "shallow", "depth_Å": 1.64, "eV_against_the_top_on_the_structures_mesh": -1.06}}}, "from the shallow state to the deep state": {"route": "PET-MAD's route has 3 saddles, of which DFT tried the highest 2. DFT tried the tops of 2 routes.", "inward": {"barrier_eV": {"rev-vdW-DF2": 1.46, "RPBE": 1.34, "BEEF-vdW": 1.37, "r²SCAN+rVV10": 1.51, "range": "0.17 eV, 12% of their mean size"}, "rev-vdW-DF2_zero_point_change_to_the_top_eV": -0.03, "rev-vdW-DF2_prefactor_at_300_°C_per_s": "9.4e+12", "log10_rate_constant_per_s": {"rev-vdW-DF2": [-2.3, 0.4, 2.3], "RPBE": [-1.0, 1.5, 3.2], "BEEF-vdW": [-1.3, 1.2, 3.0], "r²SCAN+rVV10": [-2.9, -0.1, 1.9], "range": [1.9, 1.6, 1.3]}}, "outward": {"barrier_eV": {"rev-vdW-DF2": 2.08, "RPBE": 2.05, "BEEF-vdW": 2.06, "r²SCAN+rVV10": 2.38, "range": "0.33 eV, 15% of their mean size"}, "rev-vdW-DF2_zero_point_change_to_the_top_eV": -0.04, "rev-vdW-DF2_prefactor_at_300_°C_per_s": "9.3e+12", "log10_rate_constant_per_s": {"rev-vdW-DF2": [-8.9, -5.0, -2.3], "RPBE": [-8.5, -4.7, -2.1], "BEEF-vdW": [-8.6, -4.8, -2.1], "r²SCAN+rVV10": [-12.0, -7.6, -4.5], "range": [3.5, 2.9, 2.4]}}, "top_in_rev-vdW-DF2": {"depth_Å": 1.46, "height_over_the_clean_face's_outermost_atoms_Å": -1.63, "nearest_neighbours_Å": {"Ru": [1.86, 2.08, 2.08], "Al": [1.91, 2.28]}, "bader_charge_e": -1.18, "largest_move_of_a_film_atom_Å": 0.9, "strain_energy_of_the_film_without_its_guests_on_the_structures_mesh_eV": 2.51, "wavenumbers_cm-1": "483 841", "it_and_its_neighbours_Å": "C 0.00 0.00 -1.63; Ru -1.37 0.00 -0.37; Al 1.12 0.00 -3.18; Ru 0.69 -1.93 -1.27; Ru 0.70 1.93 -1.27; Al 0.98 0.00 0.43"}, "minima_on_its_two_sides_in_rev-vdW-DF2": {"outer": {"is": "shallow", "depth_Å": 1.64, "eV_against_the_top_on_the_structures_mesh": -1.53}, "inner": {"is": "shallow", "depth_Å": 1.98, "eV_against_the_top_on_the_structures_mesh": -1.23}}}}, "run_times": ["rev-vdW-DF2 single points on a crystal at several volumes in VASP (2 atoms): 379 s on 16 vCPUs (AMD EPYC).", "RPBE single points on a crystal at several volumes in VASP (2 atoms): 29 s on 16 vCPUs (AMD EPYC).", "BEEF-vdW single points on a crystal at several volumes in VASP (2 atoms): 378 s on 16 vCPUs (AMD EPYC).", "r²SCAN+rVV10 single points on a crystal at several volumes in VASP (2 atoms): 96 s on 16 vCPUs (AMD EPYC).", "a search with the learned potential PET-MAD, 6 runs (72 to 73 atoms): 15 to 1,050 s each on 16 vCPUs (AMD EPYC).", "rev-vdW-DF2 relaxation of a slab in VASP, with the learned potential PET-MAD choosing the steps, 10 runs (72 to 73 atoms): 562 to 1,521 s each on 16 vCPUs (AMD EPYC, Intel Xeon).", "rev-vdW-DF2 single point on a slab in VASP, with Bader's charges by critic2, 6 runs (72 to 73 atoms): 614 to 997 s each on 16 vCPUs (AMD EPYC, Intel Xeon).", "RPBE, BEEF-vdW and r²SCAN+rVV10 single points on a slab in VASP, 6 runs (72 to 73 atoms): 2,192 to 6,300 s each on 16 vCPUs (AMD EPYC, Intel Xeon).", "rev-vdW-DF2 test for spin in VASP (72 atoms): 2,073 s on 16 vCPUs (AMD EPYC).", "rev-vdW-DF2 test for spin, force constants of a guest, and single point without it in VASP, 5 runs (73 atoms): 3,284 to 14,296 s each on 16 vCPUs (AMD EPYC, Intel Xeon).", "rev-vdW-DF2 search for a saddle in VASP, with the learned potential PET-MAD choosing the steps, 4 runs (73 atoms): 2,058 to 2,762 s each on 16 vCPUs (AMD EPYC).", "rev-vdW-DF2 relaxations from a saddle's two sides in VASP, with the learned potential PET-MAD choosing the steps, 2 runs (73 atoms): 3,656 to 4,994 s each on 16 vCPUs (AMD EPYC).", "rev-vdW-DF2 relaxation of a molecule, and its single points in four functionals, in VASP, 2 runs (2 to 5 atoms): 132 to 153 s each on 16 vCPUs (AMD EPYC)."]}